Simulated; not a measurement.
{"formula": "Cs2NiF5", "space_group": "P4/mmm", "property": "band gap", "method": {"name": "HSE06, without phonons or spin–orbit coupling", "program": "dft", "known_error": "In our tests on 44 magnetic insulators of 3d metals, HSE06 missed the measured gap, mostly an edge of absorption, by 0.7 eV on average, and was usually too wide."}, "notes": ["Whether the gap is direct is judged in the zone of the magnetic cell, which is twice as large as the crystal's primitive cell and folds its bands.", "Excitations within a partly filled d shell can absorb light far below this gap.", "The remaining notes are on the crystal's structure and ground state.", "r²SCAN+U can choose the wrong magnetic order, or give one to a crystal that really has none."], "values": {"band_gap_eV": 3.67, "gap_type": "indirect", "least_direct_gap_eV": 3.71, "sizes_of_the_largest_moments_within_atomic_spheres_μB": {"Ni": 0.86}}, "structure": {"cell": {"a": 6.375, "c": 4.108}, "sites": [["Cs", "2e", 0, 0.5, 0.5], ["Ni", "1a", 0, 0, 0], ["F", "1b", 0, 0, 0.5], ["F", "4j", 0.2015, 0.2015, 0]], "relaxed_in": "r²SCAN+U (U = 2.4 eV on Ni)", "starting_structure": "a calculated one, made by putting other elements into a structure from the Materials Project or the Crystallography Open Database and relaxing it with the learned potential PET-OMat"}, "ground_state": {"method": "r²SCAN+U", "program": "dft", "energy_above_hull_meV_per_atom": 0, "band_gap_eV": 1.9, "magnetic_order": "antiferromagnetic"}, "run_times": {"this_property": ["HSE06 single point with band energies (16 atoms, 3×3×3 k-mesh, bands at 5 k-points, spin-polarised): 33 s on 16 vCPUs (AMD EPYC)."]}}